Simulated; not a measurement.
{"formula": "V2Ru3", "space_group": "I4/mmm", "property": "relaxed structure and formation energy", "method": {"name": "r²SCAN", "program": "dft", "known_error": "On alloys and other crystals with few anions or none in our tests, it missed measured formation enthalpies by 0.05 eV per atom and volumes by 1.5% on average. Its competing phases and elements may have used one too. Put on one zero, their energies agreed within 0.13 meV per atom in nine of ten, but about one magnetic run in fifty ended in another state."}, "notes": ["A learned potential took the relaxation's first steps, and DFT finished it. No distortion of lower symmetry was looked for, except any that an order of spins or orbitals brings, so the crystal may be unstable against one.", "The hull is built from a list of measured and predicted phases of these elements, in the same method. Most of those were relaxed by a learned potential and then loosely by DFT, which in a few left the potential's cell as it was.", "In our tests the cohesive energies of 22 transition metals missed by 0.4 eV per atom on average, and a compound carries its elements' errors in proportion.", "The states at the Fermi level are averaged over about 0.1 eV.", "A label such as Ru1 counts that element's sites, in the structure's order.", "The formation energy is relative to bcc V and hcp Ru.", "Our list of phases has no other structure of this formula, so none was compared."], "values": {"formation_energy_eV_per_atom": -0.234, "energy_above_hull_meV_per_atom": 64, "cohesive_energy_eV_per_atom": 5.88, "band_gap_eV": 0.0, "states_at_fermi_level_per_eV_per_atom": 0.74, "unenhanced_sommerfeld_coefficient_mJ_per_K2_per_mol_of_atoms": 1.75, "density_g_per_cm3": 9.91, "volume_Å3_per_atom": 13.58, "magnetic_order": "none", "dimensions_of_bonding": 3, "is_polar": false, "nearest_neighbours_Å": {"V–Ru": 2.47}, "neighbours": {"V": "9 Ru (4 at 2.47, 4 at 2.63 and 1 at 3.22 Å) and 5 V (4 at 2.98 and 1 at 3.13 Å)", "Ru1": "8 V at 2.63 Å and 6 Ru (2 at 2.84 and 4 at 2.98 Å)", "Ru2": "5 V (4 at 2.47 and 1 at 3.22 Å) and 9 Ru (1 at 2.84, 4 at 2.87 and 4 at 2.98 Å)"}, "lowest_mixture_of_other_formulas": [{"formula": "V3Ru5", "space_group": "Pbam", "share_of_atoms": 0.9, "formation_energy_eV_per_atom": -0.29, "structure_is_by_analogy": true}, {"formula": "V5Ru3", "space_group": "Cmmm", "share_of_atoms": 0.1, "formation_energy_eV_per_atom": -0.367, "structure_is_from": "Alexandria"}], "energy_above_that_mixture_meV_per_atom": 64}, "structure": {"cell": {"a": 2.982, "c": 15.264}, "sites": [["V", "4e", 0, 0, 0.3975], ["Ru", "2a", 0, 0, 0], ["Ru", "4e", 0, 0, 0.1862]], "relaxed_in": "r²SCAN", "before_relaxation": {"source": "a calculated one from the Alexandria database", "space_group": "I4/mmm", "cell": {"a": 3.002, "c": 15.422}, "sites": [["V", "4e", 0, 0, 0.3979], ["Ru", "2a", 0, 0, 0], ["Ru", "4e", 0, 0, 0.1865]]}}, "notes_on_the_results": {"notes": ["The relaxed crystal is itself among the listed phases, one from Alexandria.", "No lower state came from starting with parallel or opposed spins."]}, "run_times": {"relaxation_and_ground_state": ["The learned potential PET-OMat, first guess at the structure, which DFT may not use (5 atoms): 7 s on 4 vCPUs (Intel Xeon).", "r²SCAN single point, 11 runs: from 4 s (5 atoms, 675 k-points, light settings) to 17 s (10 atoms, 392 k-points, spin-polarised, light settings) on 4 vCPUs (AMD EPYC), summing to 1.8 min.", "r²SCAN single point, 2 runs (10 atoms, 400 k-points, spin-polarised, light settings): 10 to 11 s each on 16 vCPUs (AMD EPYC).", "r²SCAN relaxation (5 atoms, 675 k-points, 6 steps): 9 s on 4 vCPUs (AMD EPYC).", "r²SCAN single point with band energies (5 atoms, 675 k-points, bands at 292 k-points): 13 s on 4 vCPUs (AMD EPYC).", "Together these used 15 vCPU-minutes."]}}